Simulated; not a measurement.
{"title": "On HfF₄(100), one Hf atom takes 1 PMe₃", "sort": "ligand addition", "process": "A model of a step in thermal atomic layer etching. Materials and reagents are varied systematically, so this pair needn't be a known or workable etch.", "surface": "HfF₄(100). The reacting atom is one of the top Hf atoms, chosen for its low coordination. It starts with 6 F as neighbours, of which 1 F is terminal.", "notation": "Each energy is that of its equation's right side less the left, so it's negative where energy is released. What isn't in square brackets is a gas. PMe₃ is trimethylphosphine.", "series": [{"series": "On fluorides and fluorinated surfaces, a metal atom takes 1 PMe₃", "what_changes": "the surface", "here": "HfF₄(100)"}, {"series": "On surfaces of HfF₄, a metal atom takes 1 PMe₃", "what_changes": "the face or the site", "here": "HfF₄(100)"}, {"series": "On HfF₄(100), one Hf atom takes 1 of a neutral base", "what_changes": "the ligand", "here": "PMe₃"}, {"series": "On HfF₄(100), one Hf atom takes one PMe₃ after another", "what_changes": "their number", "here": 1}], "method": {"slab": "The slab was cut from the crystal, at r²SCAN+rVV10's lattice, as a stoichiometric and nonpolar one whose ending the learned potential PET-MAD chose. Both its sides were relaxed in r²SCAN+rVV10 before its lowest atoms were held. For this record DFT relaxed all but the 54 held atoms of the slab's 160 (Hf₃₂F₁₂₈), in a periodic cell of 12.51 by 12.51 Å at 104° (1.52 nm²) that is 32.5 Å high.", "dft": "Plane-wave PAW DFT in our DFT code, with a cutoff of 570 eV (around which the plane waves fade out), the Γ point alone, Gaussian smearing of 0.02 eV and a dipole correction. Each gas is one molecule in a box, at the same cutoff. Structures were converged on r²SCAN+rVV10's own forces, to 0.03 eV/Å unless a doubt says otherwise, by our optimiser, in which a learned potential only chooses the next point. Each energy is then a single point with a search for lower electronic states, magnetic ones included. The values in HSE06-D3(BJ), rev-vdW-DF2, RPBE and ωB97M-V are such single points on r²SCAN+rVV10's structures, and not those methods' own minima or saddles. RPBE has no dispersion term, so can put a state that dispersion binds, as it does a large adsorbed molecule, far too high.", "search": "Each changed surface was searched with the potential PET-MAD-S 1.6, learned from r²SCAN without spin, with D3(BJ) added, in 144 to 480 relaxations from random starts, short hot dynamics, ligands placed anew and hops of anions. Only forms in which every ligand is whole and bonded to the reacting atom, and no other metal atom has moved by over 1.6 Å, were counted. Those counts include a deeper search, from new starts and with more moves of anions, for the surface without its Hf atom and 4 F. The vacancy was also searched without the limit on moves, which gained 0.1 eV at most. Molecules' shapes and spins were searched with the learned potential OrbMol-v2. DFT relaxed the lowest one or few of each, and its own lowest is given. A lower form may exist.", "crystal": "The bulk crystal is HfF₄ in the space group C2/c, relaxed in r²SCAN+rVV10, with a 3×3×4 mesh of k-points."}, "known_errors": ["This sort of step hasn't been checked against measurements on surfaces.", "A search with twice the effort and another seed led DFT to a form of one of the changed surfaces over 0.1 eV lower in 11 of 46 repeated cases (by up to 1.33 eV). Those repeats were made without any deeper search. On halides, slabs with 1.5 to 2.1 times the atoms changed 12 cases' energies by 0.076 eV on average (2.1% of their mean size), and by at most 0.22. VASP, on the same structures and where it found the same total moments, changed 26 cases' energies by 0.035 eV on average (1.3% of their mean size), and by at most 0.18. A finer k-mesh changed 24 cases' energies by 0.007 eV on average (0.2% of their mean size), and by at most 0.08.", "With two or more ligands on the atom, one search alone can miss a far lower form. ", "Molecules and crystals passed our check of the changes between like cases, against measured or tabulated enthalpies, which include the vibrations that these energies lack. r²SCAN+rVV10's mean errors, with their shares of the enthalpies' mean size, were 0.17 eV (5%) for 19 sublimations of halides, 0.10 eV (9%) for 13 gaseous dimers and adducts, 0.31 eV (33%) for 9 gas reactions that each exchange two to four F for Cl (half of it from InF₃ alone) and 0.33 eV (35%) for 4 reactions that form gaseous acetylacetonates. In the first two groups its values mostly lie above the enthalpies. On r²SCAN+rVV10's structures the four shares were 4, 8, 50 and 52% in HSE06-D3(BJ); 11, 10, 39 and 46% in rev-vdW-DF2; 43, 42, 41 and 53% in RPBE; 4, 5, 35 and 24% in ωB97M-V.", "Energies are electronic ones, extrapolated to no smearing, with no zero-point, thermal or entropy terms and no spin–orbit coupling. They hold for this slab and coverage, and the slab's size wasn't varied for this case.", "These are differences between minima. No barrier was calculated, nor any decomposition of the ligands, and each gas is the one written molecule, though some would condense or form larger ones."], "values": [{"quantity": "energy to take up the last ligand", "definition": "[the starting surface] + PMe₃ → [the surface with 1 PMe₃ on its Hf atom]", "eV": {"r²SCAN+rVV10": -1.8, "HSE06-D3(BJ)": -1.81, "rev-vdW-DF2": -1.54, "RPBE": -0.67, "ωB97M-V": -1.73}, "agreement": "The 4 methods with dispersion agree on the sign, and span 0.27 eV, or 15% of r²SCAN+rVV10's value. RPBE, without dispersion, has the same sign as r²SCAN+rVV10."}, {"quantity": "energy for the atom to leave with its ligands", "definition": "[the surface with 1 PMe₃ on its Hf atom] → [the surface without its Hf atom and 4 F] + HfF₄(PMe₃)", "eV": {"r²SCAN+rVV10": 4.45, "HSE06-D3(BJ)": 4.07, "rev-vdW-DF2": 3.38, "RPBE": 0.9, "ωB97M-V": 4.49}, "agreement": "The 4 methods with dispersion agree on the sign, and span 1.11 eV, or 25% of r²SCAN+rVV10's value. RPBE, without dispersion, has the same sign as r²SCAN+rVV10."}, {"quantity": "energy for the atom to leave as its plain halide", "definition": "[the starting surface] → [the surface without its Hf atom and 4 F] + HfF₄", "eV": {"r²SCAN+rVV10": 3.65, "HSE06-D3(BJ)": 3.23, "rev-vdW-DF2": 2.69, "RPBE": 0.81, "ωB97M-V": 3.69}, "agreement": "The 4 methods with dispersion agree on the sign, and span 1.00 eV, or 27% of r²SCAN+rVV10's value. RPBE, without dispersion, has the same sign as r²SCAN+rVV10."}, {"quantity": "energy of the whole removal from this site", "definition": "[the starting surface] + PMe₃ → [the surface without its Hf atom and 4 F] + HfF₄(PMe₃)", "eV": {"r²SCAN+rVV10": 2.65, "HSE06-D3(BJ)": 2.25, "rev-vdW-DF2": 1.84, "RPBE": 0.23, "ωB97M-V": 2.75}, "agreement": "The 4 methods with dispersion agree on the sign, and span 0.91 eV, or 34% of r²SCAN+rVV10's value. RPBE, without dispersion, has the same sign as r²SCAN+rVV10."}, {"quantity": "energy of the whole removal from the bulk crystal", "definition": "[one Hf atom's share of the bulk crystal] + PMe₃ → HfF₄(PMe₃)", "eV": {"r²SCAN+rVV10": 1.73, "HSE06-D3(BJ)": 1.41, "rev-vdW-DF2": 1.13, "RPBE": -0.09, "ωB97M-V": 1.84}, "agreement": "The 4 methods with dispersion agree on the sign, and span 0.71 eV, or 41% of r²SCAN+rVV10's value. RPBE, without dispersion, has the opposite sign to r²SCAN+rVV10."}], "states": {"about": "All of these are r²SCAN+rVV10's, unless a key names another method. An atom's number is its place in the cell, and a bonded neighbour is any atom within about 1.3 times the sum of the covalent radii. A slab's gap and edges are those of the whole thin slab at its k-points, surface states and underside included, so they aren't the material's own. Where a molecule has no bound empty level, its LUMO is a state of its box. The dipole is the whole cell's, and is positive where its positive end is on top. Numbers differ from state to state. Positions are those of the reacting atom, its ligands and their bonded neighbours, or of the atoms around a vacancy, with the vacuum along +z.", "each": [{"state": "the starting surface", "formula": "Hf₃₂F₁₂₈", "bonded_neighbours_Å": {"Hf30": "F148 1.87, F128 2.01, F134 2.02, F117 2.02, F139 2.04, F109 2.11"}, "bonds_that_tie_it_to_the_surface_Å": {"Hf30": [2.01, 2.02, 2.02, 2.04, 2.11]}, "bader_charges_e": {"Hf30": 2.91}, "gap_eV": {"r²SCAN+rVV10": 6.05, "HSE06-D3(BJ)": 7.61}, "band_edges_from_the_vacuum_eV": {"r²SCAN+rVV10": {"highest_filled": -10.83, "lowest_empty": -4.78}, "HSE06-D3(BJ)": {"highest_filled": -11.99, "lowest_empty": -4.38}}, "dipole_e_Å": 0.0, "positions_Å": "Hf30 4.20 6.51 17.83; F109 5.38 6.00 16.17; F117 4.10 4.52 18.15; F128 5.95 7.34 18.35; F134 3.69 8.34 17.14; F139 2.76 6.08 16.46; F148 3.32 6.80 19.46"}, {"state": "the surface with 1 PMe₃ on its Hf atom", "formula": "Hf₃₂PC₃H₉F₁₂₈", "other_starts_relaxed_by_dft_lie_higher_by_eV": [0.15, 0.16], "bonded_neighbours_Å": {"Hf30": "F148 1.90, F117 2.07, F128 2.07, F134 2.07, F139 2.11, F109 2.12, P161 2.73"}, "bonds_that_tie_it_to_the_surface_Å": {"Hf30": [2.07, 2.07, 2.07, 2.11, 2.12]}, "ligands'_bonds_to_metal_atoms_Å": ["PMe₃: P161–Hf30 2.73"], "rise_from_its_starting_place_Å": 0.07, "bader_charges_e": {"Hf30": 2.81, "P161": 1.69, "sum over the ligands": 0.27}, "gap_eV": {"r²SCAN+rVV10": 3.68, "HSE06-D3(BJ)": 4.69}, "band_edges_from_the_vacuum_eV": {"r²SCAN+rVV10": {"highest_filled": -7.31, "lowest_empty": -3.63}, "HSE06-D3(BJ)": {"highest_filled": -7.92, "lowest_empty": -3.22}}, "dipole_e_Å": 0.96, "positions_Å": "Hf30 4.20 6.52 17.90; F109 5.43 5.95 16.28; F117 3.96 4.48 18.08; F128 5.85 7.74 18.16; F134 3.67 8.33 17.04; F139 2.82 6.02 16.39; F148 2.73 6.89 19.05; P161 5.24 5.91 20.35; C162 5.31 7.44 21.32; C163 4.13 4.81 21.26; C164 6.88 5.16 20.49; H165 6.05 8.11 20.89; H166 5.58 7.22 22.35; H167 4.34 7.93 21.30; H168 4.43 4.76 22.31; H169 3.10 5.19 21.19; H170 4.16 3.81 20.84; H171 6.89 4.18 20.01; H172 7.13 5.02 21.55; H173 7.63 5.81 20.04"}, {"state": "PMe₃", "formula": "PC₃H₉", "bader_charges_e": {"P1": 1.6}}, {"state": "the surface without its Hf atom and 4 F", "formula": "Hf₃₁F₁₂₄", "other_starts_relaxed_by_dft_lie_higher_by_eV": [0.05, 0.13, 0.31], "bonded_neighbours_Å": {"F136": "Hf30 1.91", "F115": "Hf24 1.88", "Hf21": "F126 1.88, F138 1.89, F108 2.01, F109 2.11, F125 2.13, F112 2.14", "Hf24": "F115 1.88, F140 1.89, F141 2.03, F116 2.07, F121 2.11, F130 2.13", "Hf29": "F143 1.86, F129 2.03, F123 2.05, F128 2.06, F127 2.06, F137 2.08", "Hf22": "F52 2.02, F50 2.03, F112 2.04, F53 2.04, F45 2.08, F118 2.08, F111 2.09", "F126": "Hf21 1.88", "Hf25": "F139 1.88, F131 1.91, F122 2.13, F141 2.14, F117 2.15, F114 2.16, F108 2.20"}, "gap_eV": {"r²SCAN+rVV10": 5.8, "HSE06-D3(BJ)": 7.39}, "dipole_e_Å": -0.1, "positions_Å": "Hf21 -1.84 -3.47 17.81; Hf22 -2.16 -6.42 15.01; Hf24 2.93 2.53 17.92; Hf25 -0.41 0.39 17.89; Hf29 2.57 10.26 16.90; F115 2.97 4.06 19.01; F126 -1.27 -4.56 19.22; F136 2.88 6.15 16.21"}, {"state": "HfF₄(PMe₃)", "formula": "HfPC₃H₉F₄", "bonded_neighbours_Å": {"Hf1": "F3 1.91, F4 1.91, F2 1.91, F5 1.91, P6 2.83"}, "bader_charges_e": {"Hf1": 2.74, "F2": -0.72, "F3": -0.72, "F4": -0.72, "F5": -0.72, "P6": 1.66}, "homo_lumo_gap_eV": {"r²SCAN+rVV10": 5.92, "HSE06-D3(BJ)": 6.71}, "positions_Å": "Hf1 7.50 7.55 8.89; F2 8.72 6.52 7.84; F3 6.12 6.25 9.13; F4 7.96 7.85 10.72; F5 6.50 8.91 8.00; P6 9.54 9.46 8.54; C7 11.17 8.98 9.19; C8 9.89 9.89 6.80; C9 9.23 11.07 9.32; H10 11.49 8.06 8.70; H11 11.08 8.78 10.26; H12 11.92 9.76 9.03; H13 10.68 10.64 6.72; H14 8.98 10.28 6.34; H15 10.18 8.99 6.26; H16 10.04 11.77 9.15; H17 9.10 10.93 10.40; H18 8.30 11.49 8.92"}, {"state": "HfF₄", "formula": "HfF₄", "bonded_neighbours_Å": {"Hf1": "F5 1.89, F2 1.89, F4 1.89, F3 1.89"}, "bader_charges_e": {"Hf1": 2.78, "F5": -0.69}}]}, "run_times": ["r²SCAN+rVV10 relaxation in our DFT code, with the learned potential PET-MAD choosing the steps, 12 runs (155 to 173 atoms): 59 to 318 s each on 16 vCPUs (AMD EPYC, Intel Xeon).", "r²SCAN+rVV10 single point in our DFT code, with a search for lower electronic states, 12 runs (155 to 173 atoms): 144 to 641 s each on 16 vCPUs (AMD EPYC, AMD EPYC 9755, Intel Xeon).", "search for low forms with the learned potential PET-MAD and D3(BJ), 3 runs (155 to 173 atoms): 1,404 to 5,680 s each on 16 vCPUs (AMD EPYC, Intel Xeon).", "search for low forms with the learned potential PET-MAD and D3(BJ), 3 runs (155 to 160 atoms): 2,916 to 3,122 s each on 32 vCPUs (AMD EPYC).", "rev-vdW-DF2 single point in our DFT code, with a search for lower electronic states, 4 runs (155 to 173 atoms): 68 to 154 s each on 16 vCPUs (AMD EPYC, Intel Xeon).", "RPBE single point in our DFT code, with a search for lower electronic states, 4 runs (155 to 173 atoms): 55 to 315 s each on 16 vCPUs (AMD EPYC, Intel Xeon).", "HSE06-D3(BJ) single point in our DFT code, with a search for lower electronic states, 2 runs (155 to 160 atoms): 26 to 29 s each on one H200.", "ωB97M-V single point in our DFT code, with a search for lower electronic states, 2 runs (155 to 160 atoms): 72 to 75 s each on one H200.", "HSE06-D3(BJ) single point in our DFT code, with a search for lower electronic states (173 atoms): 1,290 s on 16 vCPUs (Intel Xeon).", "a run of our DFT code that needed more memory (173 atoms): 3,863 s on 16 vCPUs (Intel Xeon).", "ωB97M-V single point in our DFT code, with a search for lower electronic states (173 atoms): 3,667 s on 32 vCPUs (AMD EPYC 9755).", "search for a molecule's low forms with the learned potential OrbMol-v2, 3 runs (5 to 18 atoms): 16 to 53 s each on 8 vCPUs (AMD EPYC, Intel Xeon).", "r²SCAN+rVV10 relaxation of a molecule in our DFT code, with the learned potential OrbMol-v2 choosing the steps, 3 runs (5 to 18 atoms): 21 to 33 s each on 16 vCPUs (AMD EPYC).", "r²SCAN+rVV10 single point of a molecule in our DFT code, with a search for lower electronic states, 2 runs (5 to 13 atoms): 38 to 57 s each on 8 vCPUs (AMD EPYC).", "rev-vdW-DF2 single point of a molecule in our DFT code, with a search for lower electronic states, 2 runs (5 to 13 atoms): 22 s each on 8 vCPUs (AMD EPYC).", "RPBE single point of a molecule in our DFT code, with a search for lower electronic states, 2 runs (5 to 13 atoms): 11 to 13 s each on 8 vCPUs (AMD EPYC).", "HSE06-D3(BJ) single point of a molecule in our DFT code, with a search for lower electronic states (13 atoms): 32 s on 8 vCPUs (AMD EPYC).", "ωB97M-V single point of a molecule in our DFT code, with a search for lower electronic states (13 atoms): 83 s on 8 vCPUs (AMD EPYC).", "HSE06-D3(BJ) single point in our DFT code, with a search for lower electronic states (155 atoms): 26 s on one H100.", "ωB97M-V single point in our DFT code, with a search for lower electronic states (155 atoms): 77 s on one H100.", "r²SCAN+rVV10 single point of a molecule in our DFT code, with a search for lower electronic states (18 atoms): 98 s on 16 vCPUs (AMD EPYC).", "rev-vdW-DF2 single point of a molecule in our DFT code, with a search for lower electronic states (18 atoms): 62 s on 16 vCPUs (AMD EPYC).", "RPBE single point of a molecule in our DFT code, with a search for lower electronic states (18 atoms): 60 s on 16 vCPUs (AMD EPYC).", "HSE06-D3(BJ) single point of a molecule in our DFT code, with a search for lower electronic states, 2 runs (5 to 18 atoms): 11 to 13 s each on one H200.", "ωB97M-V single point of a molecule in our DFT code, with a search for lower electronic states (18 atoms): 28 s on one H200.", "ωB97M-V single point of a molecule in our DFT code, with a search for lower electronic states (5 atoms): 17 s on one H100.", "r²SCAN+rVV10 single point of the bulk crystal in our DFT code, with a search for lower electronic states (30 atoms): 32 s on 16 vCPUs (AMD EPYC).", "rev-vdW-DF2 single point of the bulk crystal in our DFT code, with a search for lower electronic states (30 atoms): 13 s on 16 vCPUs (AMD EPYC).", "RPBE single point of the bulk crystal in our DFT code, with a search for lower electronic states (30 atoms): 12 s on 16 vCPUs (AMD EPYC).", "HSE06-D3(BJ) single point of the bulk crystal in our DFT code, with a search for lower electronic states (30 atoms): 26 s on one H200.", "ωB97M-V single point of the bulk crystal in our DFT code, with a search for lower electronic states (30 atoms): 43 s on one H200."]}